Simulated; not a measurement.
{"formula": "GdHoCu2O4", "space_group": "P-3m1", "property": "effective masses", "method": {"name": "r²SCAN without spin–orbit coupling or phonons, as the bare bands' conductivity masses, averaged over each edge's carriers at 300 K", "program": "Our DFT code and BoltzTraP2 26.3.1", "known_error": "We have no test on magnets or on bands as narrow as its holes', whose masses depend strongly on the functional, and whose real carriers often hop as small polarons."}, "notes": ["A carrier's mass is the harmonic mean over directions.", "The distance to the next band is the least at one k-point, among the states within 0.1 eV of the edge.", "The masses are averaged over magnetic domains.", "Spin–orbit coupling on its heavy atoms can change the masses markedly.", "Real 4f levels, which are left out, can lie within the gap, and then take the place of a band edge.", "The moments are held in their order, which a real crystal may have lost at 300 K. Another order, even of nearly the same energy, can halve or double a heavy mass.", "The remaining notes are on the crystal's structure and ground state.", "Ho is calculated as trivalent, with its 4f electrons held in the core, so their moment and levels are left out. Its PAW file is pslibrary's, regenerated with an added f projector that was set by agreement with VASP.", "r²SCAN binds monovalent Cu in oxides too weakly against divalent Cu and the metal, by about 0.1 eV for each Cu atom in our test against measurement. So it makes Cu₂O unstable against CuO and Cu, though the real one is stable.", "The gap in r²SCAN is usually too narrow, but the 4f levels that are left out, above all Pr's and Tb's, can really lie inside a wide gap, and make the real one narrower still.", "r²SCAN can choose the wrong magnetic order, or give one to a crystal that really has none."], "caution": "Some of these results are doubtful; see the notes after them.", "values": {"electron_mass_mₑ": 1.2, "electron_masses_by_direction_mₑ": {"in the ab plane": 0.87, "along c": 3.3}, "electron_density_of_states_mass_mₑ": 2.3, "effective_density_of_conduction_states_at_300_K_per_cm3": 9e+19, "distance_to_the_next_conduction_band_of_its_spin_eV": 0.04, "hole_mass_mₑ": 3.9, "hole_masses_by_direction_mₑ": {"in the ab plane": 2.9, "along c": 11}, "hole_density_of_states_mass_mₑ": 14, "effective_density_of_valence_states_at_300_K_per_cm3": 1.3e+21, "distance_to_the_next_valence_band_of_its_spin_eV": 0.0}, "structure": {"cell": {"a": 3.555, "c": 11.334}, "sites": [["Gd", "1a", 0, 0, 0], ["Ho", "1b", 0, 0, 0.5], ["Cu", "2d", "1/3", "2/3", 0.2527], ["O", "2d", "1/3", "2/3", 0.0934], ["O", "2d", "1/3", "2/3", 0.4121]], "relaxed_in": "r²SCAN", "starting_structure": "a calculated one from the Open Quantum Materials Database"}, "ground_state": {"method": "r²SCAN", "program": "our DFT code", "energy_above_hull_meV_per_atom": 27, "magnetic_order_without_the_4f_moments_of_Ho": "antiferromagnetic"}, "notes_on_the_results": {"notes": ["Two bands of one spin meet at the valence top, to within 5 meV.", "The magnetic cell is twice as large as the crystal's primitive cell. That folds the bands, so the next band can be the same one, brought from another wavevector.", "A check of the slopes at some points suggests that the interpolation makes the holes about 11% too heavy."]}, "run_times": {"this_property": ["Our DFT code, r²SCAN single point with band energies, 6 runs (16 atoms, 288 k-points, spin-polarised): from 37 s (bands at 64 k-points) to 1.8 min (bands at 281 k-points) on 16 vCPUs (Intel Xeon), summing to 6.7 min.", "BoltzTraP2, band interpolation and Boltzmann transport (16 atoms, 26 bands, 632 irreducible k-points): 48 s on 4 vCPUs (AMD EPYC).", "Together these used 1.8 vCPU-hours."]}}